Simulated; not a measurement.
{"formula": "Y3FeAl3Ge2", "space_group": "P-62m", "property": "Bader charges", "method": {"name": "r²SCAN, with Bader's analysis of the density", "program": "our DFT code", "known_error": "In our tests on over 100 crystals, our DFT code's and VASP's mean charges of an element differed by 0.01 e in the median, and by about 0.3 e at most, in perchlorates, where our DFT code's match a calculation with all the electrons."}, "notes": ["A Bader charge is not an oxidation state: in a salt it's usually smaller, and in an alloy it also counts how the atoms share the space.", "Our own script averages the atoms' charges, and gives any maximum of the density on a bond between two like atoms of a non-metal or metalloid to those atoms.", "Electrons between the atoms, as in an electride, count as an atom's unless the density has a maximum there.", "The remaining notes are on the crystal's structure and ground state.", "r²SCAN can give a metal moments that are too large, or that the real one lacks, and can choose the wrong order."], "values": {"mean_charges_e": {"Y": 1.58, "Fe": -2.09, "Al": 0.58, "Ge": -2.2}, "mean_basin_volumes_Å3": {"Y": 15.7, "Fe": 24.1, "Al": 14.8, "Ge": 29.9}}, "structure": {"cell": {"a": 6.966, "c": 4.176}, "sites": [["Y", "3f", 0.4087, 0, 0], ["Fe", "1a", 0, 0, 0], ["Al", "3g", 0.775, 0, 0.5], ["Ge", "2d", "1/3", "2/3", 0.5]], "relaxed_in": "r²SCAN", "starting_structure": "a calculated one from the Alexandria database"}, "ground_state": {"method": "r²SCAN", "program": "our DFT code", "energy_above_hull_meV_per_atom": 0, "magnetic_order": "antiferromagnetic"}, "run_times": {"this_property": ["Our DFT code, r²SCAN single point with Bader charges (18 atoms, 135 k-points, spin-polarised): 97 s on 4 vCPUs (AMD EPYC)."]}}